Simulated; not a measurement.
{"material": "NbB₂ on CdZnTe₂(001)", "family": "semiconductors under one contact", "design": {"semiconductor": "CdZnTe2", "face": "(001)", "contact": "NbB2"}, "name": "NbB₂ on CdZnTe₂(001)", "semiconductor": "CdZnTe2", "semiconductor_face": "(001)", "contact": "NbB2", "contact_structure": "AlB₂ type", "contact_space_group": "P6/mmm", "spin": "none, so any magnetic order is left out", "terminating_element": null, "segregated_element": null, "method": "Periodic cells of alternating semiconductor and contact, each with two interfaces and its own orientation of the contact, which takes the strain. The learned potential PET-MAD chose each cell's endings and arrangement. Our DFT code then relaxed all but the semiconductor's middle in r²SCAN (PAW, 480 eV). A barrier joins r²SCAN's Fermi level to the bulk's HSE06 band edges through the electrostatic potential in that middle, with spin–orbit coupling in the valence edge. It and the interface energy are means of the cell's two interfaces. The interface energy is against the bulk semiconductor and the strained contact, whose strain energy is the learned potential's, at the chemical potentials given, which are in the middle of any range that is left free, and against the pure element for any added atoms. That with no reservoir has each cell at the potentials that favour it least, of those that the two crystals allow with the difference between the two mixed elements held as given. A relaxation has settled once its forces are under 0.12 eV/Å and the next step promises under 0.03 eV, or once they are under 0.35 eV/Å and two steps have gained under 0.03 eV.", "check_against_measurements": {"summary": "The calculated electron barriers were compared with 84 published values, for cleanly laid metals and a few silicides on 16 semiconductors, and their difference between two semiconductors under one contact was 0.42 eV off (root mean square), or 0.38 eV without two partly finished cases. Diamond, SiC, GaN and ZnO were then set aside, as their barriers had been 0.6 to 1.2 eV off in separate checks of changing the contact, and on the other eleven it was 0.30 eV off, against 0.58 eV for predicting none, with barriers that were 0.16 eV too low on average, and nearly 0.4 eV on ZnS, ZnTe and CdTe. The difference between two contacts on one III–V crystal was worse than predicting none, and so was that between two nitrides or other such compounds on Si or Ge. On Ge, counting a later comparison, six of the seven contacts that were calculated under 0.35 eV measure 0.49 to 0.60. The ordered alloys, InAs, GaSb, AlSb, AlP, BP, BAs, BeTe, CdSe, the polar faces of CdS, compound contacts on any of these but Si and Ge, hole barriers, interface energies and the effect of changing the face are unchecked.", "properties": {"electron barrier": {"bar": "missed, with an error in a change of 0.42 eV, against a bar of 0.40 and 1.50 for predicting no change, once two partly finished cases are counted", "least_change_taken_as_resolved": "0.45 eV"}}, "failed": {"a barrier's change between two contacts on one III–V crystal": "an error in a change of 0.22 eV, against a bar of 0.40 and 0.17 for predicting no change", "a barrier's change between two nitrides or other such compounds on Si or Ge": "an error in a change of 0.36 eV, against a bar of 0.40 and 0.26 for predicting no change"}}, "notes": ["every interface is clean and at 0 K; the search lets the outer 3 to 4 Å of each crystal mix, which for a reactive metal can take up most or all of the contact, as that may be only 11 Å thick", "the search is short and can miss the lowest arrangement, and the barriers have no image lowering or band bending", "the k-mesh is shifted to leave out the zone's centre, so states at a band's very edge aren't sampled; a negative barrier means that the Fermi level lies in the band, and its size is rough", "VASP supplied the band edges' small steps from the k-mesh to the true extrema, and the spin–orbit shift", "the two mixed elements' chemical potentials differ as the energies of formation of CdTe and ZnTe do, or as nearly as the contact allows", "CdZnTe₂ is an ordered crystal, which stands for the alloy with equal parts", "a parent compound's calculated gap is 0.2 to 0.4 eV too narrow, so this crystal's is probably narrower than the real alloy's"], "caution": "Some of these results are doubtful; see the notes after them.", "electron_barrier_eV": 0.76, "hole_barrier_eV": 0.72, "hse06_band_gap_eV": 1.48, "interface_energy_J_per_m2": 1.07, "interface_energy_with_no_reservoir_J_per_m2": 2.3, "values_are": "means over the cells", "cells_without_a_result": 0, "barrier_standard_error_eV": 0.44, "barrier_standard_error_is": "from the difference between a cell's two interfaces", "chemical_potentials_against_the_elements_eV": {"Cd": -0.56, "Zn": -0.56, "Te": -0.56, "Nb": -1.13, "B": -0.57}, "cells": [{"contact_face": "(0001)", "contact_strains_percent": [1.8, -2.0], "area_angstrom2": 99.8, "formula": "B96Cd22Nb60Te45Zn20", "electron_barrier_eV": 0.46, "hole_barrier_eV": 1.02, "interface_energy_J_per_m2": 1.24, "rough_electron_barriers_at_the_semiconductors_upper_and_lower_faces_from_the_field_in_its_middle_eV": [0.09, 0.83], "depth_of_the_deepest_atom_whose_bonding_differs_from_the_bulks_angstrom": 3.5, "k_mesh": [4, 2, 1], "largest_force_eV_per_angstrom": 0.096, "relaxation_settled": true, "thickest_mixed_layer_angstrom": 0.0, "contact_atoms": 156, "contact_atoms_over_3.6_angstrom_from_the_semiconductors": 132, "structure_from_the_learned_potential": {"lattice_angstrom": [[4.468, 4.468, 0.0], [-13.403, 8.936, 0.0], [-0.374, -1.038, 42.577]], "species": ["B", "B", "B", "B", "B", "B", "B", "B", "B", "B", "B", "B", "B", "B", "B", "B", "B", "B", "B", "B", "B", "B", "B", "B", "Nb", "Nb", "Nb", "Nb", "Nb", "Nb", "Nb", "Nb", "Nb", "Nb", "Nb", "Nb", "Te", "Te", "Te", "Te", "Te", "Cd", "Cd", "Cd", "Cd", "Cd", "Te", "Te", "Te", "Te", "Te", "Zn", "Zn", "Zn", "Zn", "Zn", "Te", "Te", "Te", "Te", "Te", "Cd", "Cd", "Cd", "Cd", "Cd", "Te", "Te", "Te", "Te", "Te", "Zn", "Zn", "Zn", "Zn", "Zn", "Te", "Te", "Te", "Te", "Te", "Cd", "Cd", "Cd", "Cd", "Cd", "Te", "Te", "Te", "Te", "Te", "Zn", "Zn", "Zn", "Zn", "Zn", "Te", "Te", "Te", "Te", "Te", "Cd", "Cd", "Cd", "Cd", "Cd", "Te", "Te", "Te", "Te", "Te", "Zn", "Zn", "Cd", "Zn", "Cd", "Te", "Te", "Te", "Zn", "Te", "Zn", "Te", "Nb", "Nb", "Nb", "Nb", "Nb", "Nb", "Nb", "Nb", "Nb", "Nb", "Nb", "Nb", "B", "B", "B", "B", "B", "B", "B", "B", "B", "B", "B", "B", "B", "B", "B", "B", "B", "B", "B", "B", "B", "B", "B", "B", "Nb", "Nb", "Nb", "Nb", "Nb", "Nb", "Nb", "Nb", "Nb", "Nb", "Nb", "Nb", "B", "B", "B", "B", "B", "B", "B", "B", "B", "B", "B", "B", "B", "B", "B", "B", "B", "B", "B", "B", "B", "B", "B", "B", "Nb", "Nb", "Nb", "Nb", "Nb", "Nb", "Nb", "Nb", "Nb", "Nb", "Nb", "Nb", "B", "B", "B", "B", "B", "B", "B", "B", "B", "B", "B", "B", "B", "B", "B", "B", "B", "B", "B", "B", "B", "B", "B", "B", "Nb", "Nb", "Nb", "Nb", "Nb", "Nb", "Nb", "Nb", "Nb", "Nb", "Nb", "Nb"], "cartesian_positions_angstrom": [[-9.094, 9.644, -16.164], [-9.606, 7.903, -16.156], [-5.894, 4.175, -16.125], [-8.374, 6.676, -16.142], [-10.344, 10.882, -16.133], [-2.415, 5.16, -16.116], [-7.365, 10.14, -16.135], [-6.865, 11.874, -16.135], [-0.19, 7.406, -16.107], [-12.576, 8.648, -16.123], [-4.405, 9.39, -16.126], [-6.134, 8.896, -16.124], [1.324, 1.434, -16.112], [-0.678, 5.656, -16.1], [-2.908, 3.426, -16.1], [-3.162, 8.146, -16.105], [-3.654, 6.4, -16.102], [0.085, 2.661, -16.103], [-5.393, 5.917, -16.105], [0.572, 4.415, -16.1], [3.556, 3.676, -16.107], [-1.664, 2.178, -16.097], [-6.63, 7.166, -16.115], [2.314, 4.909, -16.09], [-7.147, 5.429, -14.627], [-8.598, 11.37, -14.627], [-10.786, 9.149, -14.619], [1.063, 6.149, -14.601], [-1.158, 3.908, -14.601], [-4.907, 7.67, -14.591], [-5.615, 10.626, -14.585], [-7.89, 8.414, -14.582], [1.81, 3.169, -14.556], [-1.924, 6.897, -14.533], [-4.165, 4.664, -14.532], [-0.416, 0.924, -14.493], [-2.363, 5.015, -12.407], [-6.022, 4.3, -12.395], [-12.243, 8.422, -12.398], [2.098, 4.97, -12.347], [-6.171, 8.918, -12.348], [-8.323, 6.696, -12.168], [-9.916, 10.546, -12.164], [-0.063, 2.643, -12.075], [-6.754, 10.903, -10.034], [-2.159, 6.789, -9.989], [-9.361, 11.049, -9.363], [-8.622, 6.66, -9.32], [0.191, 2.331, -9.343], [-4.762, 6.678, -9.35], [0.416, 6.748, -9.309], [-8.95, 8.9, -7.809], [-4.446, 4.466, -7.85], [-4.44, 8.773, -7.811], [-0.072, 0.132, -7.916], [0.005, 4.538, -7.881], [-11.169, 8.936, -6.376], [-2.234, 8.936, -6.376], [-6.702, 8.936, -6.376], [2.234, 4.468, -6.376], [-2.234, 4.468, -6.376], [-6.702, 11.169, -4.653], [-2.234, 6.702, -4.653], [-6.702, 6.702, -4.653], [-11.169, 11.169, -4.653], [-2.234, 2.234, -4.653], [-8.936, 6.702, -2.929], [0.0, 6.702, -2.929], [-4.468, 6.702, -2.929], [-8.936, 11.169, -2.929], [0.0, 2.234, -2.929], [-8.936, 8.936, -1.464], [-4.468, 4.468, -1.464], [-4.468, 8.936, -1.464], [0.0, 0.0, -1.464], [0.0, 4.468, -1.464], [-11.169, 8.936, 0.0], [-2.234, 8.936, 0.0], [-6.702, 8.936, 0.0], [2.234, 4.468, 0.0], [-2.234, 4.468, 0.0], [-6.702, 11.169, 1.724], [-2.234, 6.702, 1.724], [-6.702, 6.702, 1.724], [-11.169, 11.169, 1.724], [-2.234, 2.234, 1.724], [-8.936, 6.702, 3.447], [0.0, 6.702, 3.447], [-4.468, 6.702, 3.447], [-8.936, 11.169, 3.447], [0.0, 2.234, 3.447], [-8.936, 8.936, 4.912], [-4.468, 4.468, 4.912], [-4.468, 8.936, 4.912], [0.0, 0.0, 4.912], [0.0, 4.468, 4.912], [-11.169, 8.936, 6.376], [-2.234, 8.936, 6.376], [-6.702, 8.936, 6.376], [2.234, 4.468, 6.376], [-2.234, 4.468, 6.376], [-6.675, 11.17, 8.005], [-2.18, 6.695, 8.038], [-6.571, 6.704, 8.113], [-11.396, 11.175, 8.147], [-2.18, 2.186, 8.137], [-8.913, 11.518, 9.658], [-8.936, 6.626, 9.761], [-0.117, 2.321, 9.949], [-0.066, 6.495, 9.882], [-4.294, 6.995, 9.894], [-4.336, 4.488, 10.449], [-8.955, 9.104, 10.424], [-8.56, 12.048, 12.43], [-0.324, 1.702, 12.548], [-4.63, 10.405, 12.516], [-2.518, 4.085, 12.593], [-10.781, 9.597, 12.593], [1.792, 4.152, 12.597], [-0.501, 6.291, 12.618], [-5.98, 5.026, 12.636], [-3.673, 7.196, 12.68], [-7.374, 8.795, 12.691], [1.43, 2.162, 14.723], [-4.511, 3.648, 14.733], [-8.962, 10.267, 14.756], [-2.279, 5.874, 14.81], [3.654, 4.4, 14.805], [-3.084, 8.849, 14.851], [-11.218, 8.05, 14.845], [-5.278, 6.609, 14.868], [-1.528, 2.887, 14.866], [0.687, 5.154, 14.885], [-8.244, 7.347, 14.917], [-5.982, 9.592, 14.922], [-10.231, 11.565, 16.335], [-10.729, 9.831, 16.339], [-12.456, 9.33, 16.343], [-8.503, 12.054, 16.349], [-4.032, 5.374, 16.368], [-1.795, 7.616, 16.372], [-2.793, 4.142, 16.367], [-5.765, 4.868, 16.378], [1.941, 3.87, 16.36], [-0.282, 1.639, 16.364], [0.2, 3.39, 16.367], [-3.276, 2.407, 16.374], [-1.049, 4.63, 16.376], [-3.532, 7.106, 16.394], [-0.56, 6.389, 16.383], [2.431, 5.623, 16.375], [-9.491, 8.589, 16.393], [-7.006, 6.106, 16.412], [-7.262, 10.815, 16.403], [-6.51, 7.847, 16.422], [-7.753, 9.088, 16.417], [-9.986, 6.855, 16.423], [-4.776, 8.34, 16.432], [-4.27, 10.081, 16.447], [-6.018, 9.587, 18.069], [-3.024, 8.838, 18.057], [-8.246, 7.358, 18.071], [-5.264, 6.6, 18.056], [-2.287, 5.868, 18.034], [0.695, 5.124, 18.03], [3.672, 4.371, 18.016], [-4.518, 3.638, 18.031], [-1.538, 2.89, 18.025], [1.443, 2.141, 18.014], [-9.002, 10.334, 18.032], [-11.233, 8.104, 18.031], [-9.988, 6.861, 19.742], [-7.002, 6.11, 19.747], [-7.754, 9.096, 19.744], [-4.768, 8.343, 19.745], [-1.786, 7.598, 19.74], [-3.277, 2.39, 19.73], [-0.303, 1.647, 19.722], [-4.021, 5.366, 19.74], [-1.044, 4.623, 19.731], [1.932, 3.881, 19.724], [-8.499, 12.075, 19.729], [-10.733, 9.84, 19.73], [-4.274, 10.084, 19.747], [-5.758, 4.868, 19.744], [-6.507, 7.849, 19.748], [-3.525, 7.102, 19.742], [-0.546, 6.36, 19.731], [2.43, 5.618, 19.726], [-12.468, 9.344, 19.728], [-2.78, 4.126, 19.732], [0.196, 3.384, 19.726], [-10.234, 11.578, 19.728], [-7.259, 10.835, 19.738], [-9.493, 8.6, 19.739], [-6.01, 9.591, 21.421], [-3.027, 8.84, 21.422], [-8.244, 7.357, 21.423], [-5.26, 6.607, 21.424], [-2.283, 5.863, 21.422], [0.693, 5.122, 21.419], [3.667, 4.381, 21.42], [-4.516, 3.629, 21.421], [-1.541, 2.888, 21.421], [1.434, 2.147, 21.414], [-8.994, 10.341, 21.415], [-11.227, 8.107, 21.42], [-9.981, 6.861, 23.104], [-7.0, 6.111, 23.107], [-7.748, 9.096, 23.102], [-4.766, 8.345, 23.108], [-1.789, 7.598, 23.116], [-3.281, 2.388, 23.118], [-0.303, 1.648, 23.114], [-4.022, 5.365, 23.117], [-1.047, 4.623, 23.119], [1.929, 3.882, 23.114], [-8.496, 12.077, 23.104], [-10.729, 9.843, 23.107], [-4.27, 10.085, 23.106], [-5.759, 4.868, 23.114], [-6.504, 7.85, 23.104], [-3.524, 7.102, 23.116], [-0.549, 6.358, 23.12], [2.427, 5.617, 23.114], [-12.467, 9.347, 23.108], [-2.782, 4.125, 23.119], [0.194, 3.384, 23.115], [-10.234, 11.579, 23.107], [-7.252, 10.834, 23.101], [-9.486, 8.601, 23.104], [-6.009, 9.591, 24.792], [-3.031, 8.846, 24.806], [-8.236, 7.362, 24.794], [-5.265, 6.611, 24.802], [-2.29, 5.862, 24.835], [0.694, 5.119, 24.818], [3.67, 4.376, 24.814], [-4.522, 3.631, 24.829], [-1.542, 2.881, 24.818], [1.437, 2.147, 24.82], [-8.983, 10.347, 24.79], [-11.223, 8.107, 24.791]]}, "structure_relaxed_in_r2scan": {"lattice_angstrom": [[4.468, 4.468, 0.0], [-13.403, 8.936, 0.0], [-0.373, -1.047, 42.554]], "species": ["B", "B", "B", "B", "B", "B", "B", "B", "B", "B", "B", "B", "B", "B", "B", "B", "B", "B", "B", "B", "B", "B", "B", "B", "Nb", "Nb", "Nb", "Nb", "Nb", "Nb", "Nb", "Nb", "Nb", "Nb", "Nb", "Nb", "Te", "Te", "Te", "Te", "Te", "Cd", "Cd", "Cd", "Cd", "Cd", "Te", "Te", "Te", "Te", "Te", "Zn", "Zn", "Zn", "Zn", "Zn", "Te", "Te", "Te", "Te", "Te", "Cd", "Cd", "Cd", "Cd", "Cd", "Te", "Te", "Te", "Te", "Te", "Zn", "Zn", "Zn", "Zn", "Zn", "Te", "Te", "Te", "Te", "Te", "Cd", "Cd", "Cd", "Cd", "Cd", "Te", "Te", "Te", "Te", "Te", "Zn", "Zn", "Zn", "Zn", "Zn", "Te", "Te", "Te", "Te", "Te", "Cd", "Cd", "Cd", "Cd", "Cd", "Te", "Te", "Te", "Te", "Te", "Zn", "Zn", "Cd", "Zn", "Cd", "Te", "Te", "Te", "Zn", "Te", "Zn", "Te", "Nb", "Nb", "Nb", "Nb", "Nb", "Nb", "Nb", "Nb", "Nb", "Nb", "Nb", "Nb", "B", "B", "B", "B", "B", "B", "B", "B", "B", "B", "B", "B", "B", "B", "B", "B", "B", "B", "B", "B", "B", "B", "B", "B", "Nb", "Nb", "Nb", "Nb", "Nb", "Nb", "Nb", "Nb", "Nb", "Nb", "Nb", "Nb", "B", "B", "B", "B", "B", "B", "B", "B", "B", "B", "B", "B", "B", "B", "B", "B", "B", "B", "B", "B", "B", "B", "B", "B", "Nb", "Nb", "Nb", "Nb", "Nb", "Nb", "Nb", "Nb", "Nb", "Nb", "Nb", "Nb", "B", "B", "B", "B", "B", "B", "B", "B", "B", "B", "B", "B", "B", "B", "B", "B", "B", "B", "B", "B", "B", "B", "B", "B", "Nb", "Nb", "Nb", "Nb", "Nb", "Nb", "Nb", "Nb", "Nb", "Nb", "Nb", "Nb"], "cartesian_positions_angstrom": [[-9.099, 9.65, -16.16], [-9.599, 7.913, -16.145], [-5.885, 4.171, -16.157], [-8.376, 6.684, -16.144], [-10.341, 10.888, -16.151], [-2.42, 5.168, -16.145], [-7.366, 10.144, -16.146], [-6.865, 11.887, -16.144], [-0.193, 7.412, -16.131], [-12.574, 8.656, -16.147], [-4.395, 9.39, -16.138], [-6.135, 8.908, -16.148], [1.32, 1.447, -16.132], [-0.675, 5.66, -16.132], [-2.904, 3.432, -16.132], [-3.157, 8.146, -16.129], [-3.644, 6.396, -16.124], [0.091, 2.669, -16.118], [-5.39, 5.916, -16.129], [0.568, 4.424, -16.132], [3.553, 3.688, -16.134], [-1.664, 2.188, -16.128], [-6.623, 7.163, -16.134], [2.318, 4.913, -16.131], [-7.122, 5.415, -14.641], [-8.602, 11.394, -14.642], [-10.813, 9.166, -14.633], [1.071, 6.149, -14.634], [-1.173, 3.928, -14.627], [-4.904, 7.667, -14.62], [-5.625, 10.625, -14.598], [-7.866, 8.421, -14.606], [1.815, 3.194, -14.578], [-1.919, 6.897, -14.555], [-4.169, 4.662, -14.56], [-0.421, 0.927, -14.52], [-2.357, 4.99, -12.412], [-6.046, 4.306, -12.397], [-12.237, 8.428, -12.396], [2.088, 4.987, -12.362], [-6.126, 8.89, -12.366], [-8.392, 6.779, -12.215], [-9.846, 10.465, -12.198], [-0.037, 2.658, -12.11], [-6.739, 10.861, -10.052], [-2.158, 6.799, -10.036], [-9.345, 11.037, -9.376], [-8.616, 6.661, -9.326], [0.186, 2.333, -9.343], [-4.755, 6.677, -9.331], [0.412, 6.746, -9.289], [-8.956, 8.893, -7.828], [-4.446, 4.465, -7.854], [-4.444, 8.772, -7.812], [-0.068, 0.133, -7.93], [-0.001, 4.542, -7.886], [-11.169, 8.936, -6.376], [-2.234, 8.936, -6.376], [-6.702, 8.936, -6.376], [2.234, 4.468, -6.376], [-2.234, 4.468, -6.376], [-6.702, 11.169, -4.653], [-2.234, 6.702, -4.653], [-6.702, 6.702, -4.653], [-11.169, 11.169, -4.653], [-2.234, 2.234, -4.653], [-8.936, 6.702, -2.929], [0.0, 6.702, -2.929], [-4.468, 6.702, -2.929], [-8.936, 11.169, -2.929], [0.0, 2.234, -2.929], [-8.936, 8.936, -1.464], [-4.468, 4.468, -1.464], [-4.468, 8.936, -1.464], [0.0, 0.0, -1.464], [0.0, 4.468, -1.464], [-11.169, 8.936, 0.0], [-2.234, 8.936, 0.0], [-6.702, 8.936, 0.0], [2.234, 4.468, 0.0], [-2.234, 4.468, 0.0], [-6.702, 11.169, 1.724], [-2.234, 6.702, 1.724], [-6.702, 6.702, 1.724], [-11.169, 11.169, 1.724], [-2.234, 2.234, 1.724], [-8.936, 6.702, 3.447], [0.0, 6.702, 3.447], [-4.468, 6.702, 3.447], [-8.936, 11.169, 3.447], [0.0, 2.234, 3.447], [-8.936, 8.936, 4.912], [-4.468, 4.468, 4.912], [-4.468, 8.936, 4.912], [0.0, 0.0, 4.912], [0.0, 4.468, 4.912], [-11.169, 8.936, 6.376], [-2.234, 8.936, 6.376], [-6.702, 8.936, 6.376], [2.234, 4.468, 6.376], [-2.234, 4.468, 6.376], [-6.71, 11.171, 8.013], [-2.194, 6.693, 8.057], [-6.59, 6.704, 8.124], [-11.41, 11.17, 8.154], [-2.195, 2.185, 8.158], [-8.94, 11.526, 9.65], [-8.962, 6.628, 9.75], [-0.121, 2.359, 9.962], [-0.072, 6.512, 9.888], [-4.316, 7.015, 9.901], [-4.344, 4.509, 10.463], [-8.955, 9.105, 10.423], [-8.504, 11.992, 12.444], [-0.354, 1.747, 12.576], [-4.7, 10.477, 12.536], [-2.528, 4.112, 12.594], [-10.793, 9.585, 12.58], [1.831, 4.176, 12.598], [-0.456, 6.264, 12.634], [-6.02, 5.016, 12.641], [-3.789, 7.297, 12.688], [-7.377, 8.805, 12.671], [1.455, 2.169, 14.742], [-4.492, 3.66, 14.738], [-8.982, 10.265, 14.76], [-2.268, 5.862, 14.824], [3.65, 4.389, 14.822], [-3.051, 8.836, 14.873], [-11.221, 8.079, 14.868], [-5.275, 6.583, 14.873], [-1.531, 2.905, 14.896], [0.703, 5.141, 14.913], [-8.231, 7.355, 14.919], [-5.988, 9.577, 14.918], [-10.226, 11.567, 16.358], [-10.727, 9.828, 16.366], [-12.458, 9.337, 16.364], [-8.493, 12.054, 16.36], [-4.02, 5.37, 16.388], [-1.781, 7.605, 16.386], [-2.785, 4.152, 16.398], [-5.759, 4.865, 16.403], [1.959, 3.872, 16.395], [-0.274, 1.638, 16.37], [0.207, 3.394, 16.39], [-3.267, 2.404, 16.396], [-1.041, 4.631, 16.403], [-3.526, 7.101, 16.401], [-0.555, 6.389, 16.386], [2.436, 5.625, 16.4], [-9.49, 8.592, 16.396], [-6.997, 6.098, 16.417], [-7.261, 10.818, 16.396], [-6.504, 7.847, 16.424], [-7.746, 9.09, 16.422], [-9.98, 6.852, 16.418], [-4.764, 8.332, 16.423], [-4.268, 10.076, 16.434], [-6.01, 9.585, 18.102], [-3.026, 8.839, 18.092], [-8.241, 7.355, 18.098], [-5.266, 6.6, 18.093], [-2.286, 5.866, 18.087], [0.698, 5.126, 18.081], [3.674, 4.373, 18.069], [-4.518, 3.634, 18.081], [-1.535, 2.885, 18.08], [1.44, 2.14, 18.067], [-8.994, 10.328, 18.067], [-11.221, 8.095, 18.079], [-9.979, 6.854, 19.739], [-6.997, 6.108, 19.74], [-7.744, 9.09, 19.737], [-4.76, 8.343, 19.742], [-1.78, 7.599, 19.737], [-3.268, 2.388, 19.736], [-0.295, 1.642, 19.725], [-4.015, 5.362, 19.737], [-1.037, 4.619, 19.731], [1.939, 3.878, 19.728], [-8.489, 12.069, 19.722], [-10.724, 9.834, 19.723], [-4.275, 10.085, 19.742], [-5.76, 4.872, 19.739], [-6.507, 7.853, 19.742], [-3.526, 7.108, 19.737], [-0.545, 6.361, 19.734], [2.432, 5.619, 19.73], [-12.464, 9.344, 19.727], [-2.779, 4.126, 19.733], [0.196, 3.386, 19.73], [-10.232, 11.577, 19.723], [-7.255, 10.833, 19.732], [-9.489, 8.6, 19.732], [-6.008, 9.588, 21.408], [-3.027, 8.843, 21.409], [-8.241, 7.357, 21.409], [-5.258, 6.607, 21.406], [-2.282, 5.862, 21.407], [0.696, 5.12, 21.404], [3.67, 4.376, 21.402], [-4.516, 3.63, 21.403], [-1.536, 2.884, 21.401], [1.44, 2.144, 21.394], [-8.986, 10.338, 21.394], [-11.218, 8.1, 21.4], [-9.973, 6.858, 23.075], [-6.996, 6.11, 23.077], [-7.741, 9.092, 23.075], [-4.761, 8.345, 23.079], [-1.784, 7.596, 23.083], [-3.273, 2.386, 23.081], [-0.296, 1.644, 23.08], [-4.018, 5.362, 23.086], [-1.038, 4.618, 23.081], [1.938, 3.877, 23.08], [-8.488, 12.069, 23.076], [-10.719, 9.837, 23.077], [-4.27, 10.087, 23.077], [-5.761, 4.871, 23.083], [-6.505, 7.855, 23.08], [-3.527, 7.105, 23.084], [-0.55, 6.359, 23.081], [2.429, 5.617, 23.074], [-12.465, 9.345, 23.076], [-2.781, 4.125, 23.081], [0.197, 3.383, 23.076], [-10.231, 11.578, 23.074], [-7.251, 10.834, 23.074], [-9.484, 8.6, 23.072], [-6.006, 9.591, 24.728], [-3.029, 8.845, 24.728], [-8.235, 7.358, 24.732], [-5.266, 6.61, 24.734], [-2.287, 5.859, 24.742], [0.695, 5.117, 24.734], [3.674, 4.374, 24.737], [-4.52, 3.627, 24.741], [-1.539, 2.878, 24.734], [1.441, 2.142, 24.738], [-8.978, 10.342, 24.726], [-11.22, 8.1, 24.724]]}}, {"contact_face": "(10-10)", "contact_strains_percent": [1.8, -5.0], "area_angstrom2": 39.9, "formula": "B40Cd7Nb24Te18Zn8", "electron_barrier_eV": 1.06, "hole_barrier_eV": 0.42, "interface_energy_J_per_m2": 0.89, "rough_electron_barriers_at_the_semiconductors_upper_and_lower_faces_from_the_field_in_its_middle_eV": [0.27, 1.85], "depth_of_the_deepest_atom_whose_bonding_differs_from_the_bulks_angstrom": 3.4, "k_mesh": [4, 4, 1], "largest_force_eV_per_angstrom": 0.117, "relaxation_settled": true, "thickest_mixed_layer_angstrom": 0.0, "contact_atoms": 64, "contact_atoms_over_3.6_angstrom_from_the_semiconductors": 51, "structure_from_the_learned_potential": {"lattice_angstrom": [[4.468, 4.468, 0.0], [-4.468, 4.468, 0.0], [3.338, -0.999, 42.384]], "species": ["Nb", "Nb", "Nb", "Nb", "B", "B", "B", "B", "B", "B", "B", "B", "Nb", "Nb", "Nb", "Nb", "Te", "Te", "Cd", "Te", "Te", "Zn", "Zn", "Te", "Te", "Cd", "Cd", "Te", "Te", "Zn", "Zn", "Te", "Te", "Cd", "Cd", "Te", "Te", "Zn", "Zn", "Te", "Te", "Cd", "Cd", "Te", "Te", "Zn", "Te", "Te", "Zn", "Nb", "Nb", "Nb", "Nb", "B", "B", "B", "B", "B", "B", "B", "B", "Nb", "Nb", "Nb", "Nb", "B", "B", "B", "B", "B", "B", "B", "B", "Nb", "Nb", "Nb", "Nb", "B", "B", "B", "B", "B", "B", "B", "B", "Nb", "Nb", "Nb", "Nb", "B", "B", "B", "B", "B", "B", "B", "B"], "cartesian_positions_angstrom": [[-1.1, 7.813, -17.097], [-3.342, 5.584, -17.097], [-1.101, 3.345, -17.096], [1.127, 5.584, -17.096], [-1.106, 1.11, -16.198], [-3.337, 3.349, -16.197], [1.13, 3.347, -16.196], [-1.105, 5.579, -16.196], [2.247, 4.459, -15.341], [-2.222, 4.469, -15.341], [0.012, 2.23, -15.252], [0.012, 6.699, -15.251], [-4.454, 4.464, -14.478], [0.014, 4.463, -14.476], [-2.22, 6.696, -14.475], [-2.22, 2.227, -14.465], [-2.223, 4.423, -12.464], [2.251, 4.514, -12.465], [2.234, 6.682, -10.076], [-0.334, 6.698, -9.341], [0.333, 2.228, -9.34], [0.002, -0.007, -7.875], [0.0, 4.462, -7.876], [2.234, 4.468, -6.376], [-2.234, 4.468, -6.376], [2.234, 2.234, -4.653], [2.234, 6.702, -4.653], [0.0, 6.702, -2.929], [0.0, 2.234, -2.929], [0.0, 0.0, -1.464], [0.0, 4.468, -1.464], [2.234, 4.468, 0.0], [-2.234, 4.468, 0.0], [2.234, 2.234, 1.724], [2.234, 6.702, 1.724], [0.0, 6.702, 3.447], [0.0, 2.234, 3.447], [0.0, 0.0, 4.912], [0.0, 4.468, 4.912], [2.234, 4.468, 6.376], [-2.234, 4.468, 6.376], [2.315, 2.242, 8.093], [2.161, 6.71, 8.092], [0.003, 6.422, 9.856], [0.001, 2.356, 9.839], [0.005, 8.84, 10.512], [2.276, 4.556, 12.47], [-2.279, 4.554, 12.476], [0.002, 2.39, 12.623], [-0.0, 0.124, 14.478], [-2.226, 2.342, 14.488], [2.223, 2.343, 14.488], [0.004, 4.577, 14.502], [-0.001, 6.814, 15.276], [-0.002, 2.347, 15.316], [2.23, 4.58, 15.372], [-2.231, 4.579, 15.372], [-3.356, 3.461, 16.214], [-1.114, 1.231, 16.221], [1.11, 3.459, 16.221], [-1.115, 5.699, 16.218], [-1.118, 3.461, 17.132], [3.352, 3.461, 17.132], [1.115, 1.231, 17.133], [1.114, 5.702, 17.133], [1.113, 3.462, 18.052], [-1.116, 5.699, 18.048], [-1.118, 1.23, 18.052], [-3.355, 3.46, 18.048], [-0.002, 2.347, 18.96], [-2.236, 4.58, 18.954], [2.232, 4.581, 18.953], [-0.002, 6.815, 18.96], [0.001, 0.114, 19.857], [-2.234, 2.348, 19.859], [2.235, 2.348, 19.856], [0.001, 4.583, 19.857], [-0.001, 2.347, 20.758], [-2.235, 4.58, 20.757], [2.233, 4.58, 20.757], [-0.002, 6.815, 20.758], [-1.118, 1.23, 21.659], [-3.352, 3.464, 21.661], [1.116, 3.464, 21.661], [-1.118, 5.698, 21.659], [3.352, 3.466, 22.556], [1.118, 5.7, 22.556], [1.118, 1.232, 22.556], [-1.116, 3.466, 22.555], [-1.118, 1.23, 23.456], [-3.352, 3.464, 23.466], [1.116, 3.464, 23.466], [-1.118, 5.698, 23.457], [2.235, 4.584, 24.363], [-0.003, 6.814, 24.363], [-0.002, 2.346, 24.363], [-2.233, 4.584, 24.363]]}, "structure_relaxed_in_r2scan": {"lattice_angstrom": [[4.468, 4.468, 0.0], [-4.468, 4.468, 0.0], [3.337, -0.999, 42.387]], "species": ["Nb", "Nb", "Nb", "Nb", "B", "B", "B", "B", "B", "B", "B", "B", "Nb", "Nb", "Nb", "Nb", "Te", "Te", "Cd", "Te", "Te", "Zn", "Zn", "Te", "Te", "Cd", "Cd", "Te", "Te", "Zn", "Zn", "Te", "Te", "Cd", "Cd", "Te", "Te", "Zn", "Zn", "Te", "Te", "Cd", "Cd", "Te", "Te", "Zn", "Te", "Te", "Zn", "Nb", "Nb", "Nb", "Nb", "B", "B", "B", "B", "B", "B", "B", "B", "Nb", "Nb", "Nb", "Nb", "B", "B", "B", "B", "B", "B", "B", "B", "Nb", "Nb", "Nb", "Nb", "B", "B", "B", "B", "B", "B", "B", "B", "Nb", "Nb", "Nb", "Nb", "B", "B", "B", "B", "B", "B", "B", "B"], "cartesian_positions_angstrom": [[-1.088, 7.798, -17.092], [-3.351, 5.594, -17.093], [-1.089, 3.332, -17.093], [1.116, 5.594, -17.092], [-1.1, 1.115, -16.154], [-3.341, 3.344, -16.151], [1.128, 3.342, -16.148], [-1.1, 5.585, -16.148], [2.248, 4.461, -15.335], [-2.221, 4.464, -15.334], [0.013, 2.229, -15.236], [0.015, 6.696, -15.237], [-4.456, 4.462, -14.421], [0.014, 4.46, -14.418], [-2.219, 6.698, -14.417], [-2.217, 2.228, -14.426], [-2.215, 4.471, -12.454], [2.234, 4.456, -12.453], [2.236, 6.699, -10.053], [-0.323, 6.7, -9.35], [0.326, 2.232, -9.35], [0.0, -0.001, -7.877], [0.0, 4.466, -7.877], [2.234, 4.468, -6.376], [-2.234, 4.468, -6.376], [2.234, 2.234, -4.653], [2.234, 6.702, -4.653], [0.0, 6.702, -2.929], [0.0, 2.234, -2.929], [0.0, 0.0, -1.464], [0.0, 4.468, -1.464], [2.234, 4.468, 0.0], [-2.234, 4.468, 0.0], [2.234, 2.234, 1.724], [2.234, 6.702, 1.724], [0.0, 6.702, 3.447], [0.0, 2.234, 3.447], [0.0, 0.0, 4.912], [0.0, 4.468, 4.912], [2.234, 4.468, 6.376], [-2.234, 4.468, 6.376], [2.342, 2.239, 8.076], [2.135, 6.714, 8.078], [0.006, 6.413, 9.861], [0.007, 2.353, 9.823], [-0.094, 8.836, 10.426], [2.306, 4.553, 12.445], [-2.254, 4.579, 12.467], [0.009, 2.404, 12.546], [0.003, 0.139, 14.461], [-2.21, 2.332, 14.455], [2.197, 2.347, 14.444], [0.007, 4.561, 14.478], [0.0, 6.817, 15.287], [-0.002, 2.347, 15.362], [2.229, 4.578, 15.382], [-2.235, 4.577, 15.38], [-3.35, 3.46, 16.198], [-1.12, 1.229, 16.221], [1.114, 3.463, 16.222], [-1.116, 5.696, 16.191], [-1.113, 3.458, 17.157], [3.355, 3.458, 17.144], [1.111, 1.232, 17.154], [1.111, 5.699, 17.149], [1.117, 3.463, 18.047], [-1.117, 5.699, 18.034], [-1.119, 1.227, 18.046], [-3.355, 3.462, 18.035], [-0.0, 2.346, 18.968], [-2.235, 4.579, 18.964], [2.233, 4.578, 18.967], [0.0, 6.814, 18.961], [-0.001, 0.112, 19.868], [-2.236, 2.345, 19.868], [2.239, 2.343, 19.87], [-0.004, 4.586, 19.868], [-0.004, 2.344, 20.759], [-2.232, 4.583, 20.756], [2.236, 4.583, 20.757], [-0.004, 6.811, 20.759], [-1.116, 1.231, 21.68], [-3.352, 3.462, 21.687], [1.116, 3.461, 21.686], [-1.116, 5.699, 21.682], [3.35, 3.462, 22.57], [1.116, 5.697, 22.571], [1.117, 1.231, 22.572], [-1.117, 3.463, 22.573], [-1.116, 1.231, 23.473], [-3.349, 3.463, 23.485], [1.116, 3.462, 23.484], [-1.117, 5.697, 23.474], [2.236, 4.582, 24.397], [-0.002, 6.812, 24.398], [-0.002, 2.345, 24.398], [-2.231, 4.583, 24.398]]}}], "notes_on_the_results": {"notes": ["in cell 2 the two interfaces together are rich in the semiconductor's anions, as the search could choose among a face's endings and add atoms; a real contact with fewer to draw on could have another barrier", "at electron barriers under 0.16 eV the Fermi level is inside r²SCAN's own conduction band, whose electrons may hold the barrier up", "at hole barriers under −0.02 eV the Fermi level is inside r²SCAN's own valence band, whose holes may hold the barrier up", "the search could add or remove atoms at the chemical potentials given, as if from a reservoir, and the interface energy includes what that gained; had the two crystals been their only source, with pure elements left over or the alloy's proportions shifted, the same cells would give 2.30 J/m², or less if those elements reacted in turn", "along (001) this ordered alloy is a stack of pure planes, and the search tried only three of each face's four endings, so which parent compound's layer meets the contact, and a surplus of up to a plane, may come from that limit or from only a slight preference"]}, "run_times": ["structure search with the learned potential PET-MAD, 3 runs (88 to 243 atoms): 413 to 945 s each on 16 vCPUs (AMD EPYC, Intel Xeon).", "r²SCAN relaxation in our DFT code (243 atoms): 1,157 s on 60 vCPUs (Intel Xeon).", "r²SCAN single point in our DFT code (243 atoms): 1,382 s on 60 vCPUs (Intel Xeon).", "r²SCAN relaxation in our DFT code (97 atoms): 141 s on 16 vCPUs (Intel Xeon).", "r²SCAN single point in our DFT code (97 atoms): 81 s on 16 vCPUs (AMD EPYC)."]}